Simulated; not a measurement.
{"formula": "V2O5", "space_group": "Pnma", "property": "surface energy and band edges", "of": {"face": "(1 0 3)", "termination": "2 O (out of VO2), with O (out of VO2) at 0.21 Å, O at 0.32 Å, O at 0.63 Å, V at 0.99 Å, V at 1.10 Å, VO (out of VO2) at 1.32 Å, V (out of VO2) at 1.54 Å and 2 O at 1.72 Å beneath it as cut"}, "method": {"name": "r²SCAN+rVV10 on a slab", "program": "dft", "known_error": "In our r²SCAN tests on ten faces, ionisation energies were 0.8 eV too low on average and up to 1.7 (MgO and ZnO), and seven faces' affinities 0.4 eV off on average and up to 1.2; the surface energy is untested."}, "notes": ["The band edges are the crystal's own, and leave out the face's states in the gap.", "Layers, chains or molecules can stay where the learned potential left them, with forces under the limit, so the outer atoms' moves are unsure.", "The cut isn't flat, but goes round some atoms.", "The cut breaks 3.6 V–O (2.02 Å) bonds per nm², for the two new faces together.", "The slab is bare and stoichiometric. A learned potential (PET-OMat) chose its cut and starting positions, from which r²SCAN+rVV10 relaxed it, with its middle held. A reconstruction may have been missed.", "The remaining notes are on the crystal's structure and ground state.", "In our tests on thirteen oxides of pentavalent V, the gap in r²SCAN was from 13% narrower than the measured one to 30% wider, and more often wider."], "caution": "The crystal's structure or ground state is in some doubt; see the notes after the results.", "structure": {"cell": {"a": 9.897, "b": 3.555, "c": 9.849}, "sites": [["V", "4c", 0.0703, 0.25, 0.1064], ["V", "4c", 0.374, 0.25, 0.0168], ["O", "4c", 0.0711, 0.25, 0.5372], ["O", "4c", 0.2441, 0.25, 0.1437], ["O", "4c", 0.2882, 0.25, 0.8826], ["O", "4c", 0.4359, 0.25, 0.544], ["O", "4c", 0.4955, 0.25, 0.2523]], "relaxed_in": "r²SCAN+rVV10", "starting_structure": "a calculated one from the Materials Project", "slab": {"atoms": 168, "thickness_A": 18.7, "surface_cell": {"a": 3.56, "b": 31.28, "gamma": 90.0}}}, "values": {"surface_energy_J_per_m2": 0.44, "ionisation_energy_eV": 8.83, "electron_affinity_eV": 6.5, "gap_at_face_eV": 1.32, "filled_surface_states_above_valence_top_eV": 0.86, "empty_surface_states_below_conduction_bottom_eV": 0.15, "tensile_surface_stress_averaged_over_directions_N_per_m": 1.2, "outer_atoms_move_out_from_slab_middle_A": {"O": -0.06}}, "measured": ["Measured on V2O5 (Pmmn): electron affinity 6.46 eV."], "ground_state": {"method": "r²SCAN+rVV10", "program": "dft", "energy_above_hull_meV_per_atom": 26, "magnetic_order": "none"}, "notes_on_the_results": {"notes": ["A calculation of the band edges in HSE06 failed.", "The remaining notes are on the crystal's structure and ground state.", "The crystal lies 26 meV per atom above another structure of this formula, one from our own calculations in space group P4/n.", "Another structure of this formula, a measured one (COD 2020756) in space group Pmmn, lies 13 meV per atom below the crystal."]}, "run_times": {"this_property": ["The learned potential PET-OMat, first guess at the structure, which DFT may not use (28 atoms): 12 s on 4 vCPUs (AMD EPYC).", "The learned potential PET-OMat, screening and relaxations of candidate slabs, 2 runs (at most 128 atoms): 4.6 min (1 face) and 10 min (12 faces) on 16 vCPUs (AMD EPYC).", "r²SCAN+rVV10 relaxation in a fixed cell, 4 runs (cell with vacuum): from 31 s (56 atoms, 10 k-points, 6 steps) to 2.3 min (168 atoms, 5 k-points, 7 steps) on 16 vCPUs (AMD EPYC), summing to 5.1 min.", "r²SCAN+rVV10 single point, 6 runs (cell with vacuum): from 18 s (56 atoms, 8 k-points) to 86 s (168 atoms, 6 k-points) on 16 vCPUs (AMD EPYC), summing to 4.1 min.", "r²SCAN+rVV10 single point, 2 runs (28 atoms): 12 s (54 k-points) and 15 s (48 k-points) on 4 vCPUs (AMD EPYC).", "r²SCAN+rVV10 single point with band energies, 2 runs (cell with vacuum): 1.8 min (84 atoms, 18 k-points, bands at 23 k-points) and 3.2 min (168 atoms, 6 k-points, bands at 16 k-points) on 16 vCPUs (AMD EPYC).", "r²SCAN+rVV10 single point with band energies (28 atoms, 32 k-points, bands at 1 k-point): 14 s on 4 vCPUs (AMD EPYC).", "HSE06 single point with band energies (28 atoms, 32 k-points, bands at 2 k-points): 46 s on 16 vCPUs (AMD EPYC).", "HSE06 single point (56 atoms, 8 k-points, cell with vacuum): 16 min on 16 vCPUs (AMD EPYC).", "HSE06 single point, unfinished (112 atoms, 4 k-points, cell with vacuum): 5.0 h on 32 vCPUs (AMD EPYC).", "Together these used 172 vCPU-hours.", "These runs were for 2 cuts of its faces together."]}}